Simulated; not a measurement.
{"title": "Electromigration: the electrons' wind on dissolved Ir as it jumps into a vacancy of W", "method": "Plane-wave PAW DFT, at 570 eV with a Fermi–Dirac smearing of 0.1 eV and no spin–orbit coupling, in a cell of 64 sites at the cold lattice. r²SCAN relaxed this named jump's ends, from shaken starts, and its path, by a nudged elastic band of five images, and searched its start and top for lower electronic states. Other routes through the crystal weren't searched here. On a spline through that band, and with no further relaxation, 9 images (half of them by symmetry) gave self-consistent Hamiltonians on 5×5×5 k-points, which the program projected on s, p and d orbitals on 2×2×2. The highest energy is that of a parabola through the top three. The wind is from our own script, and not from that program. It sets each Hamiltonian into the infinite crystal, solves for the scattered waves at the Fermi level (broadened by 0.06 eV) to all orders, fills them as a current would with one relaxation time for all, and sums their work on the atom and its yielding neighbours. Between images it interpolates the Hamiltonians by a cubic, and takes more points of that wherever the force peaks. PBEsol, RPBE and LAK take the same path, scaled to each one's own volume of the crystal, and start from the same spin state. This is a jump in the bulk, whereas atoms in a thin line mostly move along its boundaries and faces. LAK's energies aren't given.", "our tests": "From cells of 64 sites to ones of 108 or 125, r²SCAN's K changed by 1 to 11% for the own atoms of Al, Cu and Mo, by 9 µΩ·cm (over half of a value near zero) for Rh's, and by 40% for Ni in NiAl. From about 100 sites to twice as many, it changed by 7% for that jump and by 4% for one of Al in CuAl2. Twice as many images changed it by 2% or less for Mn in Cu and Nb in Al3Nb, by 3 and 12 µΩ·cm (17% and nearly all, of values near zero) for Ir in IrAl and Rh in RhSi, and by 6 to 48% for Co in Cu, Rh, Ir, W and Co2Si, whose electronic state seems to switch on the way. A band of 11 images changed it by at most 5% in five crooked jumps, and twice the broadening raised Mo's by 11%. On unrelaxed jumps in PBEsol, a rough second route through the program's own linear response gave the force at the top within about 15% in Cu and Al and 35% in Mo. The single relaxation time is untested, and matters most where electrons and holes nearly cancel.", "lab check": "This method missed its lab check. Against 14 firmly measured effective charges times resistivities, nearly all in noble or simple metals, the main method had the wrong sign in 1 (sodium, whose cold cell distorted), and erred by a factor of 1.7 on average, with a wrong sign counted as tenfold. Against 14 less certain ones it had the wrong sign in 4, and the factor was 3.3. In transition metals its sign was wrong in 3 of 4. Most measurements include the direct force, and laboratories differ severalfold. We found none for Ru, Mo, Rh, Ir, W or a compound.", "host": {"formula": "W", "structure": "bcc", "space group": "Im-3m (229)", "a, b and c in r²SCAN, Å": [3.169, 3.169, 3.169]}, "jump": {"sites": "from the W site to another", "length, Å": 2.74, "in units of a, b and c": [0.5, 0.5, 0.5]}, "result": {"about": "K is the current's work over the whole jump, divided by the jump's length, the charge e and the current density. It's negative where the atom is pushed along the electrons' flow, towards the anode, and K over the metal's resistivity is the wind's part of this jump's effective charge Z*. The field's direct force isn't in it. An element's measured Z* combines all the jumps that carry it through the crystal, and a solute's also has the flow of vacancies around it.", "the wind's coefficient K, in µΩ·cm, for a current along the jump": {"r²SCAN": -455, "PBEsol": -351, "RPBE": -416, "LAK": -613}, "K with the Fermi level 0.05 eV lower and higher, in r²SCAN": [-466, -425], "direction": "As calculated, with the current along the jump, the wind pushes it along the electrons' flow in each method, and their range is 57% of their mean. K's real sign may be the opposite, since this method often had the wrong sign against the few, uncertain measurements in transition metals.", "the size of its mean force at 10 MA/cm², in r²SCAN, eV/µm": 0.46, "the highest energy over the start, with no current, eV": {"r²SCAN": 1.32, "PBEsol": 1.14, "RPBE": 1.09}, "rates": {"about": "The common logarithm of (kT/h) exp(−E/kT), per second, for this jump once the vacancy is there, with the highest energy as E. The prefactor is assumed, so it may be a power of ten or two off. In our tests, larger cells changed such barriers by up to 7%, or by up to about 2.5 powers of ten at 105 °C.", "105 °C": {"r²SCAN": -4.7, "PBEsol": -2.3, "RPBE": -1.6}, "400 °C": {"r²SCAN": 3.3, "PBEsol": 4.6, "RPBE": 5.0}}}, "along the path, in r²SCAN": {"the atom's progress along the jump at each image, Å": [0.01, 0.35, 0.69, 1.03, 1.37, 1.72, 2.06, 2.39, 2.74], "energy at each image, eV": [0.0, 0.25, 0.73, 1.14, 1.32, 1.14, 0.73, 0.25, 0.0], "K in each stretch between images, µΩ·cm": [-603, -658, -310, -260, -260, -311, -658, -604], "its nearest atoms in r²SCAN, Å": {"at the start": ["3 W at 2.74", "4 W at 2.76", "3 W at 3.12", "3 W at 3.16"], "at the top": ["6 W at 2.67"]}, "the whole defect's resistivity, µΩ·cm per at.%": {"by our script, with Ziman's formula, along the jump": {"at the start": 13.8, "at the middle image": 18.7}}}, "series": ["The electrons' wind on dissolved Ir in conductors for wiring", "The electrons' wind on atoms that jump 2.74 Å into a vacancy of W"], "structures, in r²SCAN": {"crystal": {"primitive vectors, Å": [[-1.5845, 1.5845, 1.5845], [1.5845, -1.5845, 1.5845], [1.5845, 1.5845, -1.5845]], "atoms, Å": ["W 0 0 0"], "supercell, in primitive vectors": [[4, 0, 0], [0, 4, 0], [0, 0, 4]]}, "the jump's two sites, Å": [[0.0, 0.0, 0.0], [1.5845, 1.5845, 1.5845]], "the atom and its nearest at the start, from its first site": ["Ir 0.006 0.006 0.006", "W 1.594 1.594 -1.569", "W 1.593 -1.569 1.595", "W -1.57 1.594 1.594", "W 1.603 -1.584 -1.584", "W -1.587 -1.586 -1.585", "W -1.584 -1.583 1.603", "W -1.583 1.603 -1.585", "W 3.122 0.021 0.022", "W 0.02 3.124 0.021", "W 0.019 0.019 3.124", "W -0.004 -0.004 -3.152", "W -3.151 -0.005 -0.004", "W -0.005 -3.152 -0.003", "W 0.002 3.149 3.15", "W 3.151 3.15 0.001", "W 3.151 0.001 3.151"], "the atom and its nearest at the top, from its first site": ["Ir 0.792 0.792 0.792", "W 1.592 1.593 -1.622", "W 3.207 -0.009 -0.007", "W -1.622 1.593 1.591", "W -0.007 -0.009 3.207", "W 1.594 -1.623 1.593", "W -0.009 3.208 -0.008", "W -1.525 -1.524 1.547", "W 3.109 3.108 0.038", "W -1.525 1.546 -1.526", "W 3.11 0.039 3.11", "W 0.039 3.11 3.11", "W 1.546 -1.525 -1.526", "W 1.591 4.748 1.59", "W -0.007 -3.164 -0.005", "W -3.165 -0.007 -0.006", "W 4.749 1.591 1.59", "W 1.591 1.592 4.749", "W -0.007 -0.007 -3.164", "W 3.176 3.177 3.176", "W -1.592 -1.592 -1.591"]}, "run_times": ["r²SCAN relaxation of the perfect crystal (1 atoms): 5 s on 8 vCPUs (AMD EPYC).", "r²SCAN relaxations and nudged elastic band in the DFT code (63 atoms): 4,861 s on 16 vCPUs (Intel Xeon 6975P-C).", "r²SCAN single points along a jump, with their models in local orbitals, in the DFT code (63 atoms): 1,434 s on 16 vCPUs (AMD EPYC 9755).", "PBEsol stresses of the perfect crystal, for its volume, in the DFT code (1 atoms): 7 s on 8 vCPUs (AMD EPYC).", "PBEsol single points along a jump, with their models in local orbitals, in the DFT code (63 atoms): 840 s on 16 vCPUs (AMD EPYC).", "RPBE stresses of the perfect crystal, for its volume, in the DFT code (1 atoms): 7 s on 8 vCPUs (AMD EPYC).", "RPBE single points along a jump, with their models in local orbitals, in the DFT code (63 atoms): 724 s on 16 vCPUs (Intel Xeon).", "LAK stresses of the perfect crystal, for its volume, in the DFT code (1 atoms): 7 s on 8 vCPUs (AMD EPYC).", "LAK single points along a jump, with their models in local orbitals, in the DFT code (63 atoms): 674 s on 16 vCPUs (AMD EPYC 9R45).", "r²SCAN residual resistivity in the DFT code (63 atoms): 147 s on 16 vCPUs (Intel Xeon 6975P-C)."]}